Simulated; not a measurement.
{"material": "amorphous W₆₄Nb₃₆", "nominal_atomic_percent": {"Nb": 36.0, "W": 64.0}, "how_its_cells_were_made": "The learned potential PET-MAD-S 1.6 cooled 6 melts of about 100 atoms (starting temperature 2900 to 3300 K) at 24 to 230 K/ps, with its pressure corrected to DFT's, to 45% of their starting temperature, and then to 300 K in a few ps. VASP, in r²SCAN at one k-point, without spin, then relaxed each glass's atoms and volume at 0 K. So fast a quench leaves more disorder than a real glass has, and the composition may really crystallise or unmix.", "cell": "Number 5 of 6. One cell's values scatter about the glass's.", "atoms_in_the_cell": {"Nb": 36, "W": 64}, "structure": {"method": "A learned potential's quench, relaxed in r²SCAN by VASP.", "cubic_cell_side_angstrom": 11.993, "positions_angstrom": {"Nb": [[4.5, 6.84, 1.22], [2.08, 4.26, 4.8], [1.67, 2.21, 7.32], [7.91, 8.69, 3.77], [8.36, 11.1, 7.95], [4.46, 0.21, 10.96], [10.86, 9.89, 8.27], [5.55, 9.95, 8.82], [1.45, 10.99, 3.11], [4.01, 2.68, 9.71], [9.77, 5.21, 1.74], [7.83, 5.42, 4.05], [6.09, 7.22, 10.72], [7.04, 2.69, 4.98], [9.23, 2.58, 0.46], [5.95, 4.85, 9.2], [1.84, 0.3, 5.5], [11.94, 9.55, 5.53], [0.03, 3.26, 2.52], [6.71, 0.31, 0.7], [8.67, 1.73, 7.17], [3.42, 4.81, 7.95], [3.93, 11.84, 1.72], [2.02, 7.42, 0.49], [3.57, 7.6, 9.43], [10.8, 4.14, 8.16], [7.2, 3.34, 2.01], [10.92, 0.01, 6.17], [8.18, 8.52, 8.55], [11.36, 0.72, 3.39], [5.95, 0.17, 6.39], [5.71, 7.23, 7.61], [5.37, 7.53, 4.25], [6.57, 0.62, 9.24], [2.6, 1.9, 3.28], [11.52, 2.62, 5.68]], "W": [[0.62, 8.49, 2.83], [9.18, 0.49, 10.32], [1.23, 8.16, 7.75], [4.93, 4.24, 3.35], [10.58, 7.12, 6.93], [7.95, 7.01, 6.16], [10.85, 4.97, 4.92], [2.53, 9.12, 4.91], [11.91, 11.42, 10.49], [8.42, 5.93, 8.95], [2.8, 10.23, 9.67], [8.23, 11.86, 5.03], [9.8, 9.77, 10.79], [10.64, 7.32, 9.45], [3.84, 0.37, 7.91], [2.89, 6.68, 3.4], [5.47, 5.03, 5.86], [8.41, 0.78, 2.7], [4.67, 2.29, 1.1], [8.53, 10.28, 1.16], [9.33, 9.48, 5.97], [10.28, 7.39, 4.32], [7.13, 10.1, 10.86], [10.25, 10.29, 3.4], [11.47, 2.31, 11.06], [2.32, 2.64, 0.02], [10.42, 4.95, 10.81], [0.99, 6.2, 9.83], [0.97, 0.62, 0.87], [8.69, 3.14, 9.44], [0.59, 4.77, 0.19], [10.33, 0.21, 0.81], [2.13, 10.28, 0.37], [0.68, 8.87, 10.35], [9.59, 7.93, 1.91], [3.83, 9.65, 7.03], [0.36, 5.93, 2.67], [7.01, 6.22, 1.71], [0.96, 5.17, 7.1], [1.22, 11.11, 7.81], [8.65, 7.4, 11.46], [5.58, 1.26, 3.42], [6.6, 2.53, 10.99], [1.15, 3.59, 9.56], [3.73, 9.22, 2.46], [11.56, 9.92, 0.89], [9.5, 2.9, 3.84], [6.27, 10.67, 3.28], [5.29, 4.56, 0.16], [7.87, 4.85, 11.49], [11.33, 7.28, 0.14], [5.92, 2.81, 7.58], [3.14, 5.22, 10.92], [4.57, 9.56, 11.61], [6.45, 8.79, 1.33], [0.89, 6.96, 5.21], [4.09, 11.27, 4.57], [11.22, 1.26, 8.63], [4.15, 2.37, 5.62], [6.57, 9.51, 6.09], [3.31, 6.92, 6.38], [8.35, 4.42, 6.69], [1.9, 0.89, 9.95], [2.71, 4.55, 1.79]]}}, "density": {"method": "The volume that VASP's r²SCAN gave after the learned potential's quench.", "known_error": "Against 31 measured amorphous metals it was 3% high on average, and its root-mean-square error in a change was 9%.", "g_per_cm3": 14.5}, "resistivity": {"method": "Calculated by the Kubo–Greenwood formula, in r²SCAN without spin, by our plane-wave PAW DFT code, at 500 eV on a shifted 3×3×3 mesh. The formula's delta function is broadened to a half-width of 0.1 eV at 1/e of its height. The conductivity is averaged over the axes. The structure is VASP's relaxed one, with no thermal motion, so the temperature enters only by the Fermi function. Spin–orbit coupling, localisation beyond the cell, and a real sample's impurities, voids and surfaces are left out.", "known_error": "It narrowly missed our bar on 93 measured amorphous metals with under 40% of Mn, Fe and Co. It was about 10% low on average, and the root-mean-square error of the logarithm was 26% (32% among films), against 53% for one constant. By a split made afterwards, the 71 that are based on transition metals give 21% against 28%, with 83% of clearly different pairs in the right order, where our bar is 85%. All ten that measure over 300 µΩ cm came out at 0.4 to 0.7 of that. Only one of the 93 held nitrogen, and none was a boride or phosphide of an early transition metal.", "at_300_k_microohm_cm": 121.0, "at_other_broadenings_microohm_cm": {"0.05 eV": 122.0, "0.2 eV": 120.0, "0.4 eV": 118.0}, "notes_on_the_results": {"cautions": ["Among the checked alloys that were calculated at 100 to 200 µΩ cm, one constant did as well as this method (22%), so a small difference from another such alloy may not be real."]}}, "density_of_states": {"method": "Our sums over the same levels, in r²SCAN without spin, by our plane-wave PAW DFT code, each broadened by exp(−x²/s²) with s = 0.15 eV, and counting both spins.", "known_error": "It wasn't checked against measurements. A measured Sommerfeld coefficient is larger than the bare one, by the electrons' coupling to vibrations and spins.", "at_the_fermi_level_per_ev_and_atom": 0.79}, "run_times": ["r²SCAN ground state and Kubo–Greenwood sums in our DFT code (100 atoms): 364 s on 16 vCPUs (AMD EPYC)."]}